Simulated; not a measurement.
{"formula": "Ag3CuS2", "space_group": "I4_1/amd", "property": "elastic stiffness", "method": {"name": "r²SCAN, from the stresses under small strains with the atoms relaxed, at 0 K", "program": "dft", "known_error": "In our tests of r²SCAN on semiconductors and insulators without moments, the bulk modulus was typically 6% from the measured one (167 crystals), and the shear modulus 4%, mostly too high (57). The strained cells have tetrahedra with Blöchl's correction."}, "notes": ["The remaining notes are on the crystal's structure and ground state.", "A real form can lie above another if it is made at high pressure or temperature. DFT can also misrank two forms, as r²SCAN puts rutile above anatase, and hcp Co above bcc.", "r²SCAN puts Cu's and Ag's filled d levels too high, so such a compound's gap is typically 0.6 to 1.1 eV too narrow, and can close."], "caution": "Some of these results are doubtful; see the notes after them.", "structure": {"origin_choice": 2, "cell": {"a": 8.537, "c": 12.064}, "sites": [["Ag", "8c", 0, 0, 0], ["Ag", "16g", 0.3153, 0.5653, 0.875], ["Cu", "8e", 0, 0.25, 0.2245], ["S", "16h", 0, -0.0023, 0.2131]], "relaxed_in": "r²SCAN", "starting_structure": "a measured one from the Crystallography Open Database"}, "values": {"bulk_modulus_GPa": null, "shear_modulus_GPa": null, "young_modulus_GPa": null, "poisson_ratio": null, "elastically_stable": null, "elastic_constants_GPa": null, "density_g_per_cm3": 6.82}, "measured": ["Measured: density 6.82 g/cm³ (jalpaite).", "Measured: density 6.827 g/cm³ (jalpaite, X-ray density from cell).", "Measured: density 6.76 g/cm³ (jalpaite)."], "ground_state": {"method": "r²SCAN", "program": "dft", "energy_above_hull_meV_per_atom": 31, "magnetic_order": "none"}, "notes_on_the_results": {"notes": ["A strain of about 1% moves atoms by up to 0.21 Å, too far for the stresses to be taken as linear in it, so there are no reliable elastic constants. The crystal is very soft along that motion, or unstable. Atoms of the site Ag2, counting that element's sites in the structure's order, move furthest, one of them roughly along [1−1−1], under the strain ε₂ = +1%, ε₅ = −1.5% (x along a and y in the plane of a and b).", "A linear fit to the stresses all the same gives, in GPa, C₁₁ = 44.4, C₁₂ = 47.1, C₁₃ = 65.7, C₃₃ = 110, C₄₄ = 8.4, C₆₆ = 3.1 (atoms relaxed under strains of about 1%, x along a and y in the plane of a and b). By those the crystal would be mechanically unstable, but such a fit can't show that it is. These numbers may be far off, and don't count as results.", "The remaining notes are on the crystal's structure and ground state.", "Another structure of this formula, one from the Materials Project in space group I4_1/a, lies 19 meV per atom below the crystal."]}, "run_times": {"this_property": ["r²SCAN relaxation in a fixed cell for the elastic constants, 4 runs (24 atoms, 8×8×8 k-mesh): from 34 s (3 steps) to 2.2 min (9 steps) on 16 vCPUs (AMD EPYC), summing to 4.7 min."]}}